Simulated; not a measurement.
{"formula": "PtGe2Te2S2", "space_group": "C2/m", "property": "phonon spectrum", "method": {"name": "harmonic phonons by finite displacements in r²SCAN+rVV10", "program": "The DFT code for the forces and phonopy 4.13 for the interpolation, with our own scripts for the force constants and sums", "known_error": "In our tests of r²SCAN on insulators without moments, the highest optical frequency at Γ, without any longitudinal shift, was typically 1.3% from the measured one (91 crystals) and the entropy at 298 K 1.2% (62), with nine in ten within about 6 and 4%, but one soft polar mode was 30% too low."}, "notes": ["The force constants are from frozen waves at 6 distinct wavevectors, on a superlattice that is at least 7 Å across. The softest waves were calculated again with more k-points.", "The band gap in r²SCAN+rVV10 is too small for Born charges, so the LO–TO splitting is left out near Γ, and the top of each band of modes may be too low. So may the highest frequency, and any gap between the bands may be too wide or not be real.", "The sums over the modes are given whether or not the crystal survives to each temperature, and leave out anharmonicity and thermal expansion.", "An instability between the calculated wavevectors could be missed, as could a weak one to a uniform strain.", "The Debye temperature is that of a Debye spectrum with the same mean frequency, and can lie far from the usual one, which rests on the sound waves.", "The dispersion's lines are in the reciprocal axes of the conventional cell, and run from Γ up to the wave that doubles the primitive cell. A point with * is interpolated, which is least sure for the lowest branches, and can make a real mode imaginary. On a superlattice under 10 Å across, a low mode with * can be off by half or more, as one was in our test of HfVGe. Without the LO–TO splitting, its longitudinal modes may be too low at ζ = 0, and any interpolated point is less sure.", "Wavevectors q are in the reciprocal axes of the conventional cell.", "The values leave out spin–orbit coupling.", "The remaining notes are on the crystal's structure and ground state.", "Without spin–orbit coupling, a narrow gap in r²SCAN+rVV10 of a compound of Sb, Te, Hg or Tl can be too wide as well as too narrow."], "caution": "Some of these results are doubtful; see the notes after them.", "values": {"has_imaginary_modes": false, "highest_frequency_cm-1": 350, "optical_frequencies_at_gamma_cm-1": [58, 86, 102, 105, 116, 119, 133, 137, 157, 162, 190, 196, 230, 234, 265, 275, 333, 347], "frequencies_at_zone_boundary_cm-1": {"q = (0, 0, 1/2)": [23, 30, 33, 58, 81, 101, 106, 109, 127, 133, 137, 156, 158, 191, 196, 231, 234, 268, 274, 342, 345], "q = (1, 0, 1/2)": [41, 54, 63, 84, 86, 92, 114, 116, 122, 136, 140, 155, 171, 196, 198, 231, 241, 263, 275, 337, 350], "q = (1, 0, 0)": [46, 57, 70, 78, 87, 90, 106, 121, 125, 136, 141, 153, 170, 198, 198, 232, 238, 264, 274, 343, 343], "q = (1/2, 1/2, 0)": [69, 79, 81, 97, 107, 119, 130, 135, 152, 154, 155, 161, 172, 194, 200, 232, 237, 283, 294, 295, 302], "q = (1/2, 1/2, 1/2)": [70, 81, 82, 97, 109, 119, 125, 138, 149, 153, 158, 160, 173, 194, 200, 232, 239, 285, 290, 296, 305]}, "dispersion_cm-1": {"(ζ, 0, 0)": {"ζ = 0": [0, 0, 0, 58, 86, 102, 105, 116, 119, 133, 137, 157, 162, 190, 196, 230, 234, 265, 275, 333, 347], "ζ = 1/4*": [13, 18, 30, 66, 86, 102, 104, 108, 124, 135, 137, 154, 166, 192, 196, 231, 234, 265, 275, 334, 346], "ζ = 1/2*": [26, 35, 57, 80, 86, 97, 99, 112, 125, 137, 139, 153, 168, 195, 197, 231, 235, 265, 274, 337, 346], "ζ = 3/4*": [39, 49, 69, 83, 88, 91, 99, 118, 125, 136, 142, 153, 169, 197, 198, 231, 237, 264, 274, 340, 345], "ζ = 1": [46, 57, 70, 78, 87, 90, 106, 121, 125, 136, 141, 153, 170, 198, 198, 232, 238, 264, 274, 343, 343]}, "(0, ζ, 0)": {"ζ = 0": [0, 0, 0, 58, 86, 102, 105, 116, 119, 133, 137, 157, 162, 190, 196, 230, 234, 265, 275, 333, 347], "ζ = 1/4*": [40, 50, 63, 83, 86, 106, 120, 136, 141, 142, 149, 155, 161, 190, 200, 231, 231, 282, 288, 311, 321], "ζ = 1/2*": [70, 76, 90, 96, 102, 121, 127, 138, 139, 151, 160, 166, 174, 194, 201, 233, 235, 283, 293, 293, 305], "ζ = 3/4*": [57, 82, 85, 92, 99, 104, 112, 132, 132, 149, 153, 158, 167, 196, 199, 230, 235, 278, 288, 318, 320], "ζ = 1": [46, 57, 70, 78, 87, 90, 106, 121, 125, 136, 141, 153, 170, 198, 198, 232, 238, 264, 274, 343, 343]}, "(0, 0, ζ)": {"ζ = 0": [0, 0, 0, 58, 86, 102, 105, 116, 119, 133, 137, 157, 162, 190, 196, 230, 234, 265, 275, 333, 347], "ζ = 1/8*": [9, 11, 12, 58, 85, 102, 105, 115, 120, 134, 137, 157, 161, 191, 196, 230, 234, 266, 275, 334, 347], "ζ = 1/4*": [16, 20, 23, 58, 84, 101, 105, 113, 122, 134, 137, 157, 160, 191, 196, 231, 234, 267, 274, 337, 347], "ζ = 3/8*": [21, 27, 30, 58, 82, 101, 105, 110, 125, 134, 137, 157, 158, 191, 196, 231, 234, 268, 274, 340, 346], "ζ = 1/2": [23, 30, 33, 58, 81, 101, 106, 109, 127, 133, 137, 156, 158, 191, 196, 231, 234, 268, 274, 342, 345]}}, "density_of_states": {"bin_width_cm-1": 20, "percent_of_modes": [0, 2, 4, 7, 10, 9, 11, 11, 7, 9, 1, 10, 0, 4, 7, 4, 3, 1]}, "mean_frequency_cm-1": 168, "mean_frequency_by_element_cm-1": {"Pt": 135, "Ge": 177, "Te": 133, "S": 212}, "debye_temperature_of_the_mean_frequency_K": 323, "widest_gap_cm-1": 28, "branch_groups": [{"branches": 13, "range_cm-1": [0, 176], "kinetic_energy_percent": {"Te": 37, "Ge": 26, "S": 22, "Pt": 14}}, {"branches": 2, "range_cm-1": [189, 201], "kinetic_energy_percent": {"Pt": 50, "Te": 43}}, {"branches": 2, "range_cm-1": [229, 241], "kinetic_energy_percent": {"Ge": 68, "Te": 17}}, {"branches": 4, "range_cm-1": [263, 350], "kinetic_energy_percent": {"S": 71, "Ge": 28}}], "zero_point_energy_meV_per_atom": 31.3, "vibrational_free_energy_meV_per_atom": {"50 K": 31, "100 K": 26, "200 K": 7, "298 K": -24, "600 K": -161, "1000 K": -401}, "vibrational_entropy_J_per_K_mol_atoms": {"50 K": 4.0, "100 K": 12.1, "200 K": 25.3, "298 K": 34.4, "600 K": 51.2, "1000 K": 63.8}, "isochoric_heat_capacity_J_per_K_mol_atoms": {"50 K": 7.6, "100 K": 15.8, "200 K": 21.7, "298 K": 23.4, "600 K": 24.5, "1000 K": 24.8}, "isochoric_specific_heat_at_298_K_J_per_g_K": 0.248, "mean_on_site_force_constant_N_per_m": {"Pt": 252, "Ge": 164, "Te": 154, "S": 100}, "rms_displacement_along_one_axis_at_298_K_Å": {"Pt": 0.08, "Ge": 0.096, "Te": 0.088, "S": 0.111}, "rms_displacement_along_one_axis_at_0_K_Å": {"Pt": 0.03, "Ge": 0.042, "Te": 0.036, "S": 0.056}, "rms_displacement_by_axis_at_298_K_Å": {"Pt": {"a": 0.076, "b": 0.066, "c": 0.092}, "Ge": {"a": 0.085, "b": 0.089, "c": 0.114}, "Te": {"a": 0.085, "b": 0.076, "c": 0.093}, "S": {"a": 0.128, "b": 0.088, "c": 0.123}}}, "structure": {"cell": {"a": 11.45, "b": 3.726, "c": 8.765, "beta": 117.66}, "sites": [["Pt", "2a", 0, 0, 0], ["Ge", "4i", 0.2424, 0, 0.1969], ["Te", "4i", 0.4772, 0, 0.1997], ["S", "4i", 0.1907, 0, 0.6221]], "relaxed_in": "r²SCAN+rVV10", "starting_structure": "a calculated one from the Alexandria database"}, "ground_state": {"method": "r²SCAN+rVV10", "program": "dft", "energy_above_hull_meV_per_atom": 98, "magnetic_order": "none"}, "notes_on_the_results": {"notes": ["With so small a gap the electrons are smeared by 0.15 eV, as a metal's are, which can put some of them across it.", "The zone's boundary is listed only where a wave doubles the cell. The softest mode there has 41% of its kinetic energy on Te, 31% on Pt and 22% on Ge, and moves the atoms mostly along a.", "The displacements are rough, since they rest on long waves that slide layers, chains or molecules past one another."]}, "run_times": {"this_property": ["r²SCAN+rVV10 single point, 74 runs: from 17 s (7 atoms, 640 k-points) to 2.6 min (14 atoms, 320 k-points) on 16 vCPUs, summing to 83 min.", "phonopy, phonon spectrum and thermal properties from given force constants (7 atoms): 2 s on 4 vCPUs (AMD EPYC).", "phonopy, phonon density of states from given force constants (7 atoms): 2 s on 4 vCPUs (AMD EPYC).", "phonopy, phonon dispersion from given force constants (7 atoms): 1 s on 4 vCPUs (AMD EPYC).", "Together these used 22 vCPU-hours."]}}